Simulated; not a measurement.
{"formula": "Na3AlF6", "space_group": "P2_1/c", "property": "the electronic and static permittivities, Born charges and optical vibrations at Γ", "method": {"name": "the dielectric response, starting from the crystal as relaxed in r²SCANh", "program": "our DFT code", "run_in": "r²SCANh", "as_run": ["Our DFT code calculated the response to a field and the vibrations at Γ by perturbation theory in r²SCANh, for the relaxed crystal. The force constants come from a coarser k-mesh than usual, and are corrected by the change that r²SCAN shows between the two."], "by_quantity": ["birefringence: r²SCANh, of the electrons alone, at long wavelengths; in size", "refractive index: r²SCANh, of the electrons alone, at long wavelengths"], "in_general": "Perturbation theory gives the electronic permittivity and, except in most magnets, the Born charges. Where it can't take the ground state's functional, another stands in. Harmonic vibrations give the ions' part. Against measurements, r²SCAN's electronic permittivity was typically 5% off (HSE06's 2%), at worst 31% high or 66% low, and the top frequency 3%. Across 120 crystals, r²SCAN's static permittivity was typically 4% off below 20, and 21% above. Our DFT code gives the electrons' response and force constants. A repeat uses VASP. Our own scripts take slopes where runs give only forces or Berry phases, impose symmetry and sum rules, find the modes, and apply Gonze and Lee's formulas."}, "notes": ["Our DFT code calculated the response to a field and the vibrations at Γ by perturbation theory in r²SCANh, for the relaxed crystal. The force constants come from a coarser k-mesh than usual, and are corrected by the change that r²SCAN shows between the two."], "structure": {"cell": {"a": 5.34, "b": 5.571, "c": 9.336, "beta": 124.57}, "sites": [["Na", "2a", 0, 0, 0], ["Na", "4e", 0.2288, 0.0583, 0.7466], ["Al", "2d", 0.5, 0, 0.5], ["F", "4e", 0.1768, 0.1748, 0.4513], ["F", "4e", 0.2689, 0.7308, 0.4333], ["F", "4e", 0.3897, 0.0478, 0.28]], "relaxed_in": "r²SCANh", "starting_structure": "a measured one from the Crystallography Open Database"}, "values": {"electronic_permittivity": 1.81, "static_permittivity": 6.0, "refractive_index": 1.347, "birefringence": 0.002, "lowest_optical_vibration_at_Γ_in_cm⁻¹": 89, "highest_vibration_at_Γ_without_the_longitudinal_shift_in_cm⁻¹": 634, "highest_vibration_at_Γ_with_the_longitudinal_shift_in_cm⁻¹": 691}, "notes_on_the_results": {"notes": ["Electronic permittivity ε∞, with the ions held: 1.81 along b, and from 1.81 to 1.82 in the plane of a and c, with a mean of 1.81. Well below the gap and above the vibrations, the mean gives a refractive index of 1.347, and the birefringence is 0.002.", "Born charges in e, as means over directions: Na1 +1.04, Na2 +1.06, Al +2.71, F1 −0.98 (principal values −1.22, −0.87 and −0.85), F2 −0.98 (principal values −1.25, −0.87 and −0.83), F3 −0.98 (principal values −1.23, −0.87 and −0.82).", "Static permittivity, with the ions free and the cell held: 5.05 along b, and from 5.07 to 7.98 in the plane of a and c, with a mean of 6.03. Of the 4.22 that the ions add to the mean, 1.04 comes from the vibration at 94 cm⁻¹ (kinetic energy 65% F, 23% Na and 13% Al), 0.53 from that at 180 cm⁻¹ (49% F and 49% Na) and 0.34 from that at 159 cm⁻¹ (75% Na and 20% F). The polar vibrations' mean frequency, weighted by what each adds and taken over inverse squares, is 148 cm⁻¹.", "Optical vibrations at Γ, without the longitudinal shift, run from 89 to 634 cm⁻¹, and number 57. The lowest one's kinetic energy is 59% F, 27% Na and 14% Al, and the highest one's 64% Al and 35% F. With the field that a long polar wave brings, the highest frequency in any direction is 691 cm⁻¹."]}, "run_times": {"this_calculation": ["Our DFT code, r²SCANh DFPT Γ-point phonons with their ground state (20 atoms, 18 k-points): 26 min on 16 vCPUs (Intel Xeon).", "Our DFT code, r²SCAN DFPT Γ-point phonons with their ground state, 2 runs (20 atoms): 82 s (18 k-points) and 2.2 min (36 k-points) on 16 vCPUs (AMD EPYC).", "Our DFT code, r²SCANh single point (20 atoms, 12 k-points): 26 s on 16 vCPUs (AMD EPYC).", "Our DFT code, r²SCANh DFPT permittivity and Born charges with their ground state (20 atoms, 12 k-points): 2.8 min on 16 vCPUs (Intel Xeon).", "Together these used 8.7 vCPU-hours."]}}